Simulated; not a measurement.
{"formula": "KGdZnS3", "space_group": "Cmcm", "property": "altermagnetism and spin splitting", "method": {"name": "r²SCAN+rVV10", "program": "dft", "known_error": "Its classing of a given order agreed with a second analysis for all 137 antiferromagnets in our tests, so it is as sure as the calculated order and structure."}, "notes": ["The remaining notes are on the crystal's structure and ground state.", "The gap in r²SCAN+rVV10 is typically 20 to 30% too narrow, by our tests.", "r²SCAN+rVV10 can choose the wrong magnetic order, or give one to a crystal that really has none."], "structure": {"cell": {"a": 3.99, "b": 13.849, "c": 10.603}, "sites": [["K", "4c", 0, 0.2564, 0.25], ["Gd", "4a", 0, 0, 0], ["Zn", "4c", 0, 0.5383, 0.25], ["S", "4c", 0, 0.9377, 0.25], ["S", "8f", 0, 0.3727, 0.5676]], "relaxed_in": "r²SCAN+rVV10", "starting_structure": "a calculated one from the Alexandria database"}, "values": {"is_altermagnet": false, "largest_spin_moment_within_a_sphere_μB": 6.96, "best_other_order_less_best_altermagnet_meV_per_magnetic_atom": -1.5}, "ground_state": {"method": "r²SCAN+rVV10", "program": "dft", "energy_above_hull_meV_per_atom": 35, "magnetic_order": "antiferromagnetic"}, "notes_on_the_results": {"notes": ["In the calculated order, spins are opposed in all of the Gd–Gd pairs at 3.99 Å and in all at 5.30 Å. The real crystal's pattern can be another.", "It isn't an altermagnet, since a translation takes one spin's atoms to the other's, which makes the two spins' bands the same at every k-point. Of the orders that were searched, the best altermagnet lies 1.5 meV per Gd higher. That compares the best order of each sort on the structure and k-points of the search's rougher runs, and so leaves out what each gains by relaxing."]}}